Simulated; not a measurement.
{"formula": "K2TlTeS", "space_group": "P2_1/m", "property": "relaxed structure and formation energy", "method": {"name": "r²SCAN+rVV10", "program": "dft"}, "notes": ["The values with spin–orbit coupling rest on a further run, with no atom moved. All the others leave it out.", "The hull is built from a list of measured and predicted phases of these elements, in the same method. Most of those were relaxed by a learned potential and then loosely by DFT, which in a few left the potential's cell as it was.", "Without spin–orbit coupling, which lowers free atoms of Tl, Pb, Bi and Po, the cohesive energy is too high.", "The states at the Fermi level are averaged over about 0.1 eV.", "A label such as K1 counts that element's sites, in the structure's order.", "The formation energy is relative to bcc K, hcp Tl, trigonal Te and orthorhombic S₈.", "Our list of phases has no other structure of this formula, so none was compared."], "values": {"formation_energy_eV_per_atom": -0.919, "energy_above_hull_meV_per_atom": 28, "cohesive_energy_eV_per_atom": 2.87, "band_gap_eV": 0.0, "states_at_fermi_level_per_eV_per_atom": 0.12, "unenhanced_sommerfeld_coefficient_mJ_per_K2_per_mol_of_atoms": 0.28, "density_g_per_cm3": 4.44, "volume_Å3_per_atom": 33.07, "magnetic_order": "none", "formation_energy_with_spin_orbit_eV_per_atom": -0.913, "band_gap_with_spin_orbit_eV": 0.0, "states_at_fermi_level_with_spin_orbit_per_eV_per_atom": 0.12, "dimensions_of_bonding": 3, "is_polar": false, "nearest_neighbours_Å": {"Tl–S": 2.57, "Tl–Te": 3.01, "K–S": 3.07}, "neighbours": {"K1": "3 S (1 at 3.07 and 2 at 3.39 Å), 1 K at 3.61 Å, 3 Te (1 at 3.63 and 2 at 3.86 Å) and 1 Tl at 3.76 Å [KS₃Te₃ octahedron, uneven bonds, angles 80 to 108°]", "K2": "3 S (1 at 3.15 and 2 at 3.24 Å), 3 K (2 at 3.56 and 1 at 3.61 Å), 3 Tl (1 at 3.59 and 2 at 3.77 Å) and 3 Te (1 at 3.81 and 2 at 3.98 Å) [1 more Te at 4.34 Å]", "Tl": "1 S at 2.57 Å and 3 Te (2 at 3.01 and 1 at 3.18 Å) [TlSTe₃, with angles of 97, 100, 110 and 132°]", "Te": "3 Tl (2 at 3.01 and 1 at 3.18 Å) and 6 K at 3.63 to 3.98 Å", "S": "1 Tl at 2.57 Å and 6 K at 3.07 to 3.39 Å"}, "shortest_distances_of_other_pairs_Å": {"Tl–Tl": 4.0}, "lowest_mixture_of_other_formulas": [{"formula": "K3TlS3", "space_group": "P2_1/c", "share_of_atoms": 0.392, "formation_energy_eV_per_atom": -1.061, "structure_is_by_analogy": true}, {"formula": "K8TlTe6", "space_group": "I-42m", "share_of_atoms": 0.36, "formation_energy_eV_per_atom": -1.06, "structure_is_by_analogy": true}, {"formula": "Tl2Te", "space_group": "C2/c", "share_of_atoms": 0.168, "formation_energy_eV_per_atom": -0.342, "structure_is_from": "the Materials Project"}, {"formula": "K5TlS4", "space_group": "Pbca", "share_of_atoms": 0.08, "formation_energy_eV_per_atom": -1.149, "structure_is_by_analogy": true}], "energy_above_that_mixture_meV_per_atom": 28}, "structure": {"cell": {"a": 7.875, "b": 5.497, "c": 7.641, "beta": 91.72}, "sites": [["K", "2e", 0.0037, 0.25, 0.2058], ["K", "2e", 0.4552, 0.25, 0.1396], ["Tl", "2e", 0.6778, 0.25, 0.5561], ["Te", "2e", 0.2765, 0.25, 0.5973], ["S", "2e", 0.7615, 0.25, 0.8833]], "relaxed_in": "r²SCAN+rVV10", "before_relaxation": {"source": "a calculated one from the Alexandria database", "space_group": "P2_1/m", "cell": {"a": 8.038, "b": 5.543, "c": 8.045, "beta": 92.07}, "sites": [["K", "2e", 0.0049, 0.25, 0.1967], ["K", "2e", 0.4699, 0.25, 0.1547], ["Tl", "2e", 0.6937, 0.25, 0.5675], ["Te", "2e", 0.2758, 0.25, 0.5752], ["S", "2e", 0.7532, 0.25, 0.8876]]}}, "notes_on_the_results": {"notes": ["DFT reaches this structure both by itself and after a learned potential has taken the relaxation's first steps. No distortion of lower symmetry was looked for, except any that an order of spins or orbitals brings, so the crystal may be unstable against one.", "Through its 3 Te and 1 S, Tl shares edges with 2 Tl, and corners with 2 Tl (Tl–Te–Tl 132°). That count leaves out K.", "No moments survive from a start with parallel spins."], "on_the_method": {"known_error": "On compounds with a large volume per atom in our tests, it missed measured formation enthalpies by 0.06 eV per atom and volumes by 1.7% on average. Its competing phases and elements may have used any of our builds. Put on one zero, their energies agreed within 0.13 meV per atom in nine of ten, but about one magnetic run in fifty ended in another state."}}, "run_times": {"relaxation_and_ground_state": ["The learned potential PET-MAD, first guess at the structure, which DFT may not use (10 atoms): 18 s on 4 vCPUs (AMD EPYC).", "r²SCAN+rVV10 single point, 2 runs (10 atoms, spin-polarised): 17 s (24 k-points) and 26 s (32 k-points) on 4 vCPUs (Intel Xeon).", "r²SCAN+rVV10 single point, 3 runs (10 atoms): from 9 s (120 k-points, light settings) to 16 s (120 k-points, spin-polarised, light settings) on 16 vCPUs (Intel Xeon), summing to 37 s.", "r²SCAN+rVV10 relaxation, 4 runs (10 atoms): from 12 s (48 k-points, 5 steps) to 48 s (280 k-points, 7 steps) on 16 vCPUs (Intel Xeon), summing to 1.8 min.", "r²SCAN+rVV10 single point with band energies (10 atoms, 144 k-points, bands at 214 k-points): 16 s on 16 vCPUs (Intel Xeon).", "r²SCAN+rVV10 single point with density of states (10 atoms, 54 k-points, 432-point k-mesh for the density of states): 14 s on 16 vCPUs (Intel Xeon).", "r²SCAN+rVV10+SOC single point with density of states (10 atoms, 54 k-points, 432-point k-mesh for the density of states): 38 s on 16 vCPUs (Intel Xeon).", "Together these used 61 vCPU-minutes."]}}